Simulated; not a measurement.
{"series": "Binding of C₂H₇NO, to give Ni(II) with n × ethanolamine, at a net charge of +2", "what_changes": "the number of ligands, n", "about": "These values are gathered from the members' own records, and the series may have further members that aren't given here. A pair of members is compared in the methods that have both. The methods disagree on it if two put it in opposite orders, each by more than any stated margin, and it's otherwise too close to tell if one is within that margin. Signs are counted likewise. A percentage is null where the mean size is within the margin. Agreement between methods doesn't show that they're right.", "quantities": [{"quantity": "log₁₀ K of binding, with 12 outer waters", "methods_and_checks": ["Single points in def2-TZVPD and SMD water, with any CCSD(T) in a local approximation (DLPNO) and near its basis limit, on B3LYP-D4's structures and vibrations of the lowest forms that a learned potential proposed, at 25 °C. Any CCSD(T) has ωB97M-V's outer waters. All methods share their arrangements, which scatter by about 6 kJ/mol a solute, so small differences between members may be chance. Against 553 binding constants that were measured, or follow from measured constants, ωB97M-V's values with 12 outer waters were 2.5 powers of ten off on average (50% of their mean size), with a mean error of +1.8. The other methods' average misses were: PBE0-D3(BJ) 3.3, r²SCAN-D4 2.9, CCSD(T) 2.5 (on 131). Between like-charged cases that differ only in the ion or the ligand, the 2741 changes were off by 67% of their measured mean size, and 92% of the 1754 of a power of ten or more had the right sign. Within one oxidation state, the 2708 changes were off by 67% of their measured mean size, and 92% of the 1736 of a power of ten or more had the right sign. The check of ωB97M-V, whose marks were 2 powers of ten, 50% and 85%, was missed."], "members": [{"member": "n = 1", "note": "[Ni(H₂O)₆]²⁺ + C₂H₇NO ⇌ [Ni(C₂H₇NO)(H₂O)₄]²⁺ + 2 H₂O.", "ωB97M-V": 6.8, "PBE0-D3(BJ)": 7.8, "r²SCAN-D4": 6.6}, {"member": "n = 2", "note": "[Ni(C₂H₇NO)(H₂O)₄]²⁺ + C₂H₇NO ⇌ [Ni(C₂H₇NO)₂(H₂O)₂]²⁺ + 2 H₂O.", "ωB97M-V": 3.4, "PBE0-D3(BJ)": 3.6, "r²SCAN-D4": 3.3}], "agreement": {"margin": 0.5, "all methods": {"on_each_member's_sign": {"agree": 2, "disagree": 0}, "on_each_pair's_order": {"agree": 1, "disagree": 0}}, "PBE0-D3(BJ) against ωB97M-V": {"on_each_member's_sign": {"agree": 2, "disagree": 0}, "on_each_pair's_order": {"agree": 1, "disagree": 0}, "mean_difference": 0.6, "mean_absolute_difference_as_percent_of_the_mean_size": 11.8, "mean_absolute_difference_in_changes_between_members_as_percent_of_their_mean_size": 23.5}, "r²SCAN-D4 against ωB97M-V": {"on_each_member's_sign": {"agree": 2, "disagree": 0}, "on_each_pair's_order": {"agree": 1, "disagree": 0}, "mean_difference": -0.15, "mean_absolute_difference_as_percent_of_the_mean_size": 2.9, "mean_absolute_difference_in_changes_between_members_as_percent_of_their_mean_size": 2.9}}}, {"quantity": "log₁₀ K of binding, with no outer waters", "methods_and_checks": ["Single points in def2-TZVPD and SMD water, with any CCSD(T) in a local approximation (DLPNO) and near its basis limit, on B3LYP-D4's structures and vibrations of the lowest forms that a learned potential proposed, at 25 °C. Each species' form was chosen by ωB97M-V, allowing for outer waters, and so needn't be its lowest without them, or in another method. Against 553 binding constants that were measured, or follow from measured constants, ωB97M-V's values with no outer waters were 9.3 powers of ten off on average (185% of their mean size), with a mean error of +9.3. The other methods' average misses were: PBE0-D3(BJ) 10.0, r²SCAN-D4 10.1, LC-ωPBE-D3(BJ) 10.4, CCSD(T) 9.1 (on 188). Between like-charged cases that differ only in the ion or the ligand, the 2741 changes were off by 121% of their measured mean size, and 93% of the 1754 of a power of ten or more had the right sign. Within one oxidation state, the 2708 changes were off by 120% of their measured mean size, and 93% of the 1736 of a power of ten or more had the right sign. The check of ωB97M-V, whose marks were 2 powers of ten, 50% and 85%, was missed."], "members": [{"member": "n = 1", "note": "[Ni(H₂O)₆]²⁺ + C₂H₇NO ⇌ [Ni(C₂H₇NO)(H₂O)₄]²⁺ + 2 H₂O.", "ωB97M-V": 8.3, "PBE0-D3(BJ)": 8.8, "r²SCAN-D4": 8.5, "LC-ωPBE-D3(BJ)": 10.2}, {"member": "n = 2", "note": "[Ni(C₂H₇NO)(H₂O)₄]²⁺ + C₂H₇NO ⇌ [Ni(C₂H₇NO)₂(H₂O)₂]²⁺ + 2 H₂O.", "ωB97M-V": 6.3, "PBE0-D3(BJ)": 6.7, "r²SCAN-D4": 6.3, "LC-ωPBE-D3(BJ)": 7.9}], "agreement": {"margin": 0.5, "all methods": {"on_each_member's_sign": {"agree": 2, "disagree": 0}, "on_each_pair's_order": {"agree": 1, "disagree": 0}}, "PBE0-D3(BJ) against ωB97M-V": {"on_each_member's_sign": {"agree": 2, "disagree": 0}, "on_each_pair's_order": {"agree": 1, "disagree": 0}, "mean_difference": 0.45, "mean_absolute_difference_as_percent_of_the_mean_size": 6.2, "mean_absolute_difference_in_changes_between_members_as_percent_of_their_mean_size": 5.0}, "r²SCAN-D4 against ωB97M-V": {"on_each_member's_sign": {"agree": 2, "disagree": 0}, "on_each_pair's_order": {"agree": 1, "disagree": 0}, "mean_difference": 0.1, "mean_absolute_difference_as_percent_of_the_mean_size": 1.4, "mean_absolute_difference_in_changes_between_members_as_percent_of_their_mean_size": 10.0}, "LC-ωPBE-D3(BJ) against ωB97M-V": {"on_each_member's_sign": {"agree": 2, "disagree": 0}, "on_each_pair's_order": {"agree": 1, "disagree": 0}, "mean_difference": 1.75, "mean_absolute_difference_as_percent_of_the_mean_size": 24.0, "mean_absolute_difference_in_changes_between_members_as_percent_of_their_mean_size": 15.0}}}, {"quantity": "the product's shortest bond from the centre to that ligand, in Å", "methods_and_checks": ["B3LYP-D4 in C-PCM water, with no outer waters. Each species' form was chosen by ωB97M-V, allowing for outer waters, and so needn't be its lowest without them, or in another method."], "members": [{"member": "n = 1", "note": "In [Ni(C₂H₇NO)(H₂O)₄]²⁺.", "B3LYP-D4": 2.071}, {"member": "n = 2", "note": "In [Ni(C₂H₇NO)₂(H₂O)₂]²⁺.", "B3LYP-D4": 2.076}]}]}